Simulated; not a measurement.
{"material": "amorphous Al₀.₆Nd₀.₄O₁.₅ on Si", "family": "amorphous insulators on silicon, germanium and other cubic channels", "design": {"channel": "Si", "host": "Al", "guest": "Nd", "share": 0.4, "nitrogen": 0}, "what": "one cell of amorphous Al₀.₆Nd₀.₄O₁.₅", "formula": "Al26Nd18O66", "method": "Quenched from the melt with the learned potential PET-MAD, which also gave the vibrations, and relaxed with its cell in r²SCAN (our DFT code). The gap with vibrations is from one snapshot, so its difference from the gap at rest is noisy. A gap is at Γ. It passes over one filled level for every 20 anions, and up to as many empty ones that are spread over fewer than ten atoms. The optical permittivity is from r²SCAN in VASP.", "check_against_measurements": {"summary": "This method failed its check, against internal photoemission from one group on 12 channels and photoemission from seven groups on silicon. Between channels, a change in the insulator's conduction edge over the channel's valence edge was 0.68 eV off (root mean square), where 0.5 was allowed and predicting no change gives 0.70. A change of insulator was 0.69 eV off for electrons, against 0.64, and 0.87 for holes, against 0.92. Without silica, both were about twice as far off as predicting no change. Against internal photoemission, the conduction edges of insulators other than silica lay 0.5 eV too low on silicon, on average, and 0.5 eV too high on germanium. Barriers for holes were 0.7 eV too high on average, and Al₂O₃'s and HfO₂'s on silicon 0.9 to 2.3 eV too high. Nine of the alloy channels weren't compared, SiGe among them. The channel's gap, which the barrier for electrons subtracts, is unchecked, as are the density, the permittivity and the bonds.", "properties": {}}, "known_limit": "Where our DFT code holds a lanthanide's 4f shell in the core, it uses pslibrary's PAW files with an added f projector. That projector was set by agreement with VASP, so a repeat in VASP isn't wholly independent.", "caveats": ["The learned potential treated Nd as La. DFT has Nd with its 4f shell in the core, so the edges leave out any 4f levels.", "By our own rule, a cell is partly crystallised if its cations' strongest Bragg peak is over half a perfect crystal's. Glassy ones have 0.15 to 0.4 of it, and some lie between.", "The hybrid's gaps of these glasses can miss those of real films by about 2 eV either way. Silica's is 9.9 eV against a measured 8.9 (Afanas'ev and Stesmans, 2000)."], "quench_ps": 13.8, "partly_crystallised": false, "density_g_cm3": 4.484, "optical_permittivity_zz": 3.131, "gap_ev": {"r2scan": 3.81, "hse06": 4.822, "dielectric_dependent_pbe0": 6.192, "dielectric_dependent_pbe0_with_vibrations": 6.124}, "cations": {"Al": {"anions_around": 4.077, "median_bond_angstrom": 1.769}, "Nd": {"anions_around": 6.389, "median_bond_angstrom": 2.413}}, "largest_force_left_ev_angstrom": 0.05, "structure_from_learned_potential": {"lattice_angstrom": [[11.798, 0.0, 0.0], [0.0, 11.798, 0.0], [0.0, 0.0, 11.798]], "sites_fractional": [["O", 0.8858, 0.7464, 0.6917], ["O", 0.3639, 0.7048, 0.942], ["O", 0.2576, 0.0856, 0.6815], ["Nd", 0.4346, 0.9895, 0.7122], ["O", 0.9752, 0.2722, 0.8498], ["Al", 0.1562, 0.3955, 0.3169], ["O", 0.6339, 0.5462, 0.4287], ["O", 0.0519, 0.7294, 0.5363], ["O", 0.9454, 0.5977, 0.0828], ["Nd", 0.7022, 0.5393, 0.1276], ["O", 0.8759, 0.3344, 0.5165], ["Al", 0.835, 0.4538, 0.6016], ["O", 0.5911, 0.955, 0.8603], ["O", 0.0253, 0.0422, 0.8027], ["Al", 0.3007, 0.1909, 0.2157], ["O", 0.4406, 0.0411, 0.2666], ["Al", 0.0629, 0.1605, 0.3279], ["Al", 0.5792, 0.4703, 0.5386], ["Al", 0.9748, 0.6034, 0.2291], ["Al", 0.2302, 0.2434, 0.6591], ["Al", 0.6907, 0.8731, 0.5259], ["O", 0.3305, 0.1513, 0.0771], ["O", 0.2179, 0.6813, 0.7337], ["Al", 0.9837, 0.1694, 0.7436], ["O", 0.9022, 0.4808, 0.7291], ["O", 0.2264, 0.4063, 0.6552], ["O", 0.0674, 0.943, 0.9913], ["O", 0.8005, 0.34, 0.1378], ["O", 0.7086, 0.6996, 0.0225], ["O", 0.4428, 0.7765, 0.7362], ["O", 0.1945, 0.1096, 0.2852], ["Al", 0.3528, 0.322, 0.4352], ["O", 0.1634, 0.8866, 0.3739], ["O", 0.49, 0.5582, 0.6236], ["O", 0.0313, 0.1003, 0.4596], ["O", 0.0493, 0.4826, 0.2693], ["Al", 0.4991, 0.9698, 0.3909], ["Nd", 0.0945, 0.884, 0.1815], ["Nd", 0.5679, 0.4534, 0.8084], ["O", 0.6134, 0.2527, 0.0531], ["Nd", 0.2133, 0.0703, 0.9052], ["O", 0.2482, 0.2623, 0.8139], ["O", 0.7241, 0.1428, 0.8007], ["O", 0.078, 0.2414, 0.6485], ["O", 0.065, 0.2986, 0.392], ["Nd", 0.8261, 0.637, 0.8536], ["O", 0.4146, 0.1175, 0.8674], ["Al", 0.5463, 0.6953, 0.6665], ["Nd", 0.4594, 0.6421, 0.3298], ["O", 0.8445, 0.575, 0.5129], ["O", 0.6974, 0.9708, 0.644], ["O", 0.6874, 0.4119, 0.6259], ["O", 0.2201, 0.3246, 0.2014], ["Nd", 0.5184, 0.0918, 0.0307], ["Al", 0.9455, 0.9968, 0.926], ["O", 0.5891, 0.7704, 0.5516], ["Nd", 0.2313, 0.0306, 0.4818], ["Al", 0.9842, 0.2243, 0.5318], ["Al", 0.7477, 0.637, 0.3937], ["O", 0.2642, 0.6781, 0.4225], ["O", 0.5044, 0.2827, 0.7263], ["O", 0.0236, 0.6576, 0.8693], ["Al", 0.2971, 0.7291, 0.0736], ["Nd", 0.8028, 0.279, 0.9399], ["O", 0.8838, 0.1565, 0.6338], ["Nd", 0.3265, 0.4447, 0.0784], ["O", 0.406, 0.2648, 0.3037], ["O", 0.3677, 0.6294, 0.1567], ["O", 0.9483, 0.1729, 0.2389], ["Al", 0.1322, 0.7471, 0.4087], ["Al", 0.3978, 0.2626, 0.8317], ["O", 0.4304, 0.0017, 0.5158], ["O", 0.725, 0.0931, 0.1768], ["Al", 0.8727, 0.0773, 0.1544], ["O", 0.8919, 0.1067, 0.0104], ["O", 0.2685, 0.44, 0.4036], ["O", 0.8345, 0.9192, 0.8644], ["Al", 0.5309, 0.3526, 0.3121], ["Al", 0.0719, 0.6138, 0.0038], ["Nd", 0.6977, 0.1897, 0.618], ["Al", 0.3163, 0.7573, 0.812], ["Al", 0.9038, 0.709, 0.5506], ["Al", 0.7227, 0.9888, 0.7949], ["O", 0.6619, 0.2868, 0.3126], ["O", 0.8378, 0.5678, 0.2863], ["O", 0.6478, 0.9599, 0.4091], ["Nd", 0.0616, 0.8083, 0.75], ["Al", 0.6941, 0.2386, 0.1762], ["O", 0.1597, 0.4942, 0.9795], ["O", 0.7992, 0.7788, 0.46], ["Nd", 0.2766, 0.5703, 0.58], ["O", 0.6608, 0.6952, 0.2759], ["O", 0.2872, 0.2265, 0.5193], ["O", 0.2687, 0.8971, 0.8218], ["O", 0.3065, 0.8697, 0.1234], ["Al", 0.4248, 0.9083, 0.1989], ["Nd", 0.7126, 0.8752, 0.2276], ["O", 0.4641, 0.8368, 0.3233], ["O", 0.544, 0.898, 0.1065], ["O", 0.6314, 0.6537, 0.7818], ["Nd", 0.8827, 0.3682, 0.3161], ["O", 0.4916, 0.377, 0.4617], ["O", 0.1515, 0.715, 0.0742], ["Nd", 0.0914, 0.4273, 0.8009], ["Nd", 0.5597, 0.781, 0.9391], ["O", 0.4245, 0.3806, 0.922], ["O", 0.7225, 0.4673, 0.928], ["O", 0.897, 0.935, 0.1882], ["O", 0.5202, 0.4651, 0.2172], ["O", 0.0376, 0.7183, 0.2941]]}, "structure_after_r2scan": {"lattice_angstrom": [[11.366, 0.082, -0.085], [0.082, 11.916, -0.541], [-0.085, -0.541, 11.931]], "sites_fractional": [["O", 0.9031, 0.7285, 0.7], ["O", 0.3669, 0.7196, 0.9399], ["O", 0.2627, 0.0877, 0.6634], ["Nd", 0.4246, 0.9785, 0.7085], ["O", 0.9709, 0.3006, 0.8619], ["Al", 0.1651, 0.3898, 0.2989], ["O", 0.6236, 0.5563, 0.4318], ["O", 0.0668, 0.691, 0.5167], ["O", 0.9334, 0.5873, 0.0889], ["Nd", 0.7148, 0.5457, 0.1264], ["O", 0.8729, 0.3205, 0.5104], ["Al", 0.8344, 0.4444, 0.5956], ["O", 0.5983, 0.9475, 0.8563], ["O", 0.0341, 0.0754, 0.8254], ["Al", 0.3064, 0.1779, 0.213], ["O", 0.4144, 0.0365, 0.3033], ["Al", 0.0565, 0.163, 0.3279], ["Al", 0.5759, 0.4802, 0.5365], ["Al", 0.976, 0.5958, 0.232], ["Al", 0.234, 0.2456, 0.6552], ["Al", 0.6966, 0.8679, 0.5266], ["O", 0.3495, 0.11, 0.0829], ["O", 0.2068, 0.6809, 0.742], ["Al", 0.9877, 0.1903, 0.7586], ["O", 0.9107, 0.4757, 0.7198], ["O", 0.2354, 0.4109, 0.6573], ["O", 0.0678, 0.9434, 0.9857], ["O", 0.8023, 0.3492, 0.1373], ["O", 0.7014, 0.7111, 0.0385], ["O", 0.4396, 0.7823, 0.738], ["O", 0.1857, 0.1039, 0.2698], ["Al", 0.3532, 0.3229, 0.4363], ["O", 0.16, 0.8849, 0.3771], ["O", 0.4762, 0.5653, 0.6224], ["O", 0.0365, 0.1101, 0.4576], ["O", 0.058, 0.4796, 0.2579], ["Al", 0.5055, 0.9561, 0.3938], ["Nd", 0.0878, 0.8817, 0.1859], ["Nd", 0.553, 0.4652, 0.7967], ["O", 0.6034, 0.264, 0.0533], ["Nd", 0.2224, 0.0767, 0.9112], ["O", 0.2505, 0.2645, 0.8112], ["O", 0.7148, 0.1405, 0.8182], ["O", 0.0754, 0.2503, 0.6564], ["O", 0.0747, 0.3048, 0.3707], ["Nd", 0.8234, 0.6135, 0.8394], ["O", 0.4204, 0.1213, 0.8606], ["Al", 0.5434, 0.6987, 0.6627], ["Nd", 0.459, 0.6491, 0.3231], ["O", 0.8486, 0.5578, 0.5103], ["O", 0.6983, 0.9759, 0.6437], ["O", 0.6817, 0.4222, 0.6267], ["O", 0.2339, 0.3125, 0.183], ["Nd", 0.5427, 0.0877, 0.0111], ["Al", 0.9499, 0.0179, 0.9308], ["O", 0.5879, 0.7739, 0.5566], ["Nd", 0.2489, 0.0389, 0.4621], ["Al", 0.9698, 0.2124, 0.5482], ["Al", 0.7482, 0.6332, 0.398], ["O", 0.283, 0.6826, 0.4209], ["O", 0.5145, 0.2778, 0.7259], ["O", 0.0166, 0.6355, 0.8821], ["Al", 0.2938, 0.7282, 0.0709], ["Nd", 0.7961, 0.2874, 0.9474], ["O", 0.8773, 0.1631, 0.6533], ["Nd", 0.3388, 0.4402, 0.0826], ["O", 0.4102, 0.2602, 0.3031], ["O", 0.3643, 0.6282, 0.1463], ["O", 0.9259, 0.1703, 0.2528], ["Al", 0.1412, 0.7445, 0.401], ["Al", 0.4055, 0.2628, 0.8299], ["O", 0.44, 0.984, 0.5218], ["O", 0.7021, 0.1016, 0.1667], ["Al", 0.8542, 0.0753, 0.1569], ["O", 0.881, 0.1175, 0.0215], ["O", 0.2703, 0.4398, 0.4005], ["O", 0.8537, 0.9278, 0.8509], ["Al", 0.5297, 0.3597, 0.3137], ["Al", 0.0651, 0.6027, 0.0148], ["Nd", 0.6785, 0.1827, 0.638], ["Al", 0.3128, 0.7627, 0.8121], ["Al", 0.918, 0.6897, 0.5576], ["Al", 0.7285, 0.9892, 0.7923], ["O", 0.6713, 0.3059, 0.31], ["O", 0.8409, 0.5601, 0.291], ["O", 0.6597, 0.944, 0.4085], ["Nd", 0.0514, 0.8054, 0.8111], ["Al", 0.6914, 0.2513, 0.1719], ["O", 0.1665, 0.4918, 0.9883], ["O", 0.8089, 0.7637, 0.4767], ["Nd", 0.2455, 0.5752, 0.5705], ["O", 0.6686, 0.6888, 0.2784], ["O", 0.2919, 0.2298, 0.5156], ["O", 0.2601, 0.9028, 0.8215], ["O", 0.2933, 0.8668, 0.1337], ["Al", 0.417, 0.9258, 0.194], ["Nd", 0.6993, 0.8582, 0.2118], ["O", 0.4824, 0.8372, 0.2935], ["O", 0.5365, 0.915, 0.0974], ["O", 0.6308, 0.6576, 0.7776], ["Nd", 0.8874, 0.3702, 0.3218], ["O", 0.4954, 0.3761, 0.4632], ["O", 0.1408, 0.7215, 0.0651], ["Nd", 0.1021, 0.4349, 0.8031], ["Nd", 0.5613, 0.7852, 0.9335], ["O", 0.4295, 0.3893, 0.9167], ["O", 0.7125, 0.4686, 0.9175], ["O", 0.8836, 0.9346, 0.1784], ["O", 0.5095, 0.4656, 0.2223], ["O", 0.0443, 0.7179, 0.2824]]}, "run_times": ["r²SCAN and HSE06 on the channel's crystal in our DFT code (8 atoms): 26 s on 16 vCPUs (Intel Xeon).", "melt, quench and vibrations of the glass with PET-MAD, 6 runs (110 atoms): 1,708 to 1,842 s each on 4 vCPUs (Intel Xeon).", "r²SCAN relaxation of the glass in our DFT code, 6 runs (110 atoms): 166 to 825 s each on 16 vCPUs (AMD EPYC, Intel Xeon).", "levels of the glass in our DFT code, once with HSE06 and twice with dielectric-dependent PBE0, 6 runs (110 atoms): 182 to 276 s each on 16 vCPUs (AMD EPYC).", "melt and quench of the insulator on the channel with PET-MAD, 10 runs (224 atoms): 837 to 1,751 s each on 16 vCPUs (AMD EPYC).", "r²SCAN relaxation of the stack in our DFT code, 10 runs (224 atoms): 132 to 279 s each on 16 vCPUs (AMD EPYC, Intel Xeon)."]}